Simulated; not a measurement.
{"series": "Guests as interstitials at the Σ3 (112)[1-10] symmetric tilt boundary of Al3Sc (L12)", "what_changes": "the guest", "about": "These values are gathered from the members' own records, and the series may have further members that aren't given here. A pair of members is compared in the methods that have both. The methods disagree on it if two put it in opposite orders, each by more than any stated margin, and it's otherwise too close to tell if one is within that margin. Signs are counted likewise. A percentage is null where the mean size is within the margin. Agreement between methods doesn't show that they're right.", "quantities": [{"quantity": "segregation energy, in eV: the guest's lowest form at the boundary less its lowest in the bulk, so negative where it's bound", "methods_and_checks": ["r²SCAN relaxations, from a learned potential's search, with the other methods as single points on those structures, scaled to their own lattices. They're at 0 K, with one guest in a small periodic cell. A guest is kept to its named sort of site, in the bulk too, though it may prefer another. In our tests on 6 cases in conducting compounds, twice the area moved the lowest segregation energy by 0.03 eV on average (3% of the mean size, and at most 0.05 eV), and the change in the work of separation by 0.02 eV on average (2% of the mean size, and at most 0.03 eV). Harder searches on other potentials found a form over 0.05 eV lower, in the bulk or at the boundary, in 1 of 20 random cases, and on the faces in 1 of 20. The wider cells were of NiAl, RuAl and TiN, the searches were in those, ZrN and TaN, and neither had a silicide or an antisite. An added guest in a conducting compound has many forms. Too few measurements could be compared to pass or fail our segregation energies in conducting compounds. Against the only one, a loosely measured free energy in NiAl, r²SCAN bound the guest too strongly, by 438% of the measured size."], "members": [{"member": "H as an interstitial", "r²SCAN": -0.74, "PBEsol": -0.69, "RPBE": -0.68}, {"member": "B as an interstitial", "r²SCAN": -1.2, "PBEsol": -1.16, "RPBE": -1.0}, {"member": "C as an interstitial", "r²SCAN": -0.79, "PBEsol": -0.71, "RPBE": -0.68}, {"member": "N as an interstitial", "r²SCAN": -0.98, "PBEsol": -0.88, "RPBE": -0.84}, {"member": "O as an interstitial", "r²SCAN": -1.22, "PBEsol": -1.11, "RPBE": -1.03}, {"member": "F as an interstitial", "r²SCAN": -1.14, "PBEsol": -1.03, "RPBE": -1.01}], "agreement": {"margin": 0.05, "all methods": {"on_each_member's_sign": {"agree": 6, "disagree": 0}, "on_each_pair's_order": {"agree": 11, "disagree": 0, "too_close_to_tell": 4}}, "PBEsol against r²SCAN": {"on_each_member's_sign": {"agree": 6, "disagree": 0}, "on_each_pair's_order": {"agree": 13, "disagree": 0, "too_close_to_tell": 2}, "mean_difference": 0.0817, "mean_absolute_difference_as_percent_of_the_mean_size": 8.1, "mean_absolute_difference_in_changes_between_members_as_percent_of_their_mean_size": 14.5}, "RPBE against r²SCAN": {"on_each_member's_sign": {"agree": 6, "disagree": 0}, "on_each_pair's_order": {"agree": 11, "disagree": 0, "too_close_to_tell": 4}, "mean_difference": 0.138, "mean_absolute_difference_as_percent_of_the_mean_size": 13.7, "mean_absolute_difference_in_changes_between_members_as_percent_of_their_mean_size": 25.1}}}, {"quantity": "change in the ideal work of separation, in eV for each guest, when the boundary is parted into two free faces, with the guest in its lowest form on or just under either face", "methods_and_checks": ["r²SCAN relaxations, from a learned potential's search, with the other methods as single points on those structures, scaled to their own lattices. They're at 0 K, with one guest in a small periodic cell. A guest is kept to its named sort of site, in the bulk too, though it may prefer another. In our tests on 6 cases in conducting compounds, twice the area moved the lowest segregation energy by 0.03 eV on average (3% of the mean size, and at most 0.05 eV), and the change in the work of separation by 0.02 eV on average (2% of the mean size, and at most 0.03 eV). Harder searches on other potentials found a form over 0.05 eV lower, in the bulk or at the boundary, in 1 of 20 random cases, and on the faces in 1 of 20. The wider cells were of NiAl, RuAl and TiN, the searches were in those, ZrN and TaN, and neither had a silicide or an antisite. An added guest in a conducting compound has many forms. Too few measurements could be compared to pass or fail our changes to cohesion in conducting compounds. r²SCAN had the right sign for 0 of 2 guests that mechanical tests find to strengthen NiAl's boundaries, or for 2 of 2 with the guest left where the cut finds it. No other compound was checked."], "members": [{"member": "H as an interstitial", "note": "In r²SCAN, on the faces, the cell without the guest is magnetic, which may be an artefact. ", "r²SCAN": -0.76, "PBEsol": -0.66, "RPBE": -0.72}, {"member": "B as an interstitial", "note": "In r²SCAN, on the faces, the cell without the guest is magnetic, which may be an artefact. ", "r²SCAN": -0.47, "PBEsol": -0.33, "RPBE": -0.45}, {"member": "C as an interstitial", "note": "In r²SCAN, on the faces, the cell without the guest is magnetic, which may be an artefact. ", "r²SCAN": -0.28, "PBEsol": -0.32, "RPBE": -0.26}, {"member": "N as an interstitial", "note": "In a form that counts on the faces, the pushed Al atom lies 4.9 Å from the guest. So they're nearly two separate defects, which may gain more by parting further than was allowed. A form that counts on the faces moves three or more of the host's atoms by over 0.6 Å in this narrow cell, so its energy may depend on the coverage. In r²SCAN, on the faces, the cell without the guest is magnetic, which may be an artefact. ", "r²SCAN": -0.45, "PBEsol": -0.24, "RPBE": -0.44}, {"member": "O as an interstitial", "note": "In r²SCAN, on the faces, the cell without the guest is magnetic, which may be an artefact. ", "r²SCAN": -1.25, "PBEsol": -1.23, "RPBE": -1.35}, {"member": "F as an interstitial", "note": "In r²SCAN, on the faces, the cell without the guest is magnetic, which may be an artefact. ", "r²SCAN": -2.08, "PBEsol": -2.06, "RPBE": -2.14}], "agreement": {"margin": 0.05, "all methods": {"on_each_member's_sign": {"agree": 6, "disagree": 0}, "on_each_pair's_order": {"agree": 12, "disagree": 1, "too_close_to_tell": 2}}, "PBEsol against r²SCAN": {"on_each_member's_sign": {"agree": 6, "disagree": 0}, "on_each_pair's_order": {"agree": 12, "disagree": 1, "too_close_to_tell": 2}, "mean_difference": 0.075, "mean_absolute_difference_as_percent_of_the_mean_size": 10.0, "mean_absolute_difference_in_changes_between_members_as_percent_of_their_mean_size": 14.5}, "RPBE against r²SCAN": {"on_each_member's_sign": {"agree": 6, "disagree": 0}, "on_each_pair's_order": {"agree": 14, "disagree": 0, "too_close_to_tell": 1}, "mean_difference": -0.0117, "mean_absolute_difference_as_percent_of_the_mean_size": 4.7, "mean_absolute_difference_in_changes_between_members_as_percent_of_their_mean_size": 8.1}}}]}